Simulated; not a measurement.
{"formula": "VRh8Pt2", "space_group": "P-1", "property": "relaxed structure and formation energy", "method": {"name": "r²SCAN", "program": "dft", "known_error": "On alloys and other crystals with few anions or none in our tests, it missed measured formation enthalpies by 0.05 eV per atom and volumes by 1.5% on average. Its competing phases and elements may have used any of our builds. Put on one zero, their energies agreed within 0.13 meV per atom in nine of ten, but about one magnetic run in fifty ended in another state."}, "notes": ["A learned potential took the relaxation's first steps, and DFT finished it. No distortion of lower symmetry was looked for, except any that an order of spins or orbitals brings, so the crystal may be unstable against one.", "The values with spin–orbit coupling rest on a further run, with no atom moved. All the others leave it out.", "The hull is built from a list of measured and predicted phases of these elements, in the same method. Most of those were relaxed by a learned potential and then loosely by DFT, which in a few left the potential's cell as it was.", "In our tests the cohesive energies of 22 transition metals missed by 0.4 eV per atom on average, and a compound carries its elements' errors in proportion.", "The states at the Fermi level are averaged over about 0.1 eV.", "A label such as Rh1 counts that element's sites, in the structure's order.", "The formation energy is relative to bcc V, fcc Rh and fcc Pt.", "Our list of phases has no other structure of this formula, so none was compared."], "structure": {"cell": {"a": 4.674, "b": 4.675, "c": 7.144, "alpha": 96.23, "beta": 90.05, "gamma": 99.5}, "sites": [["V", "1a", 0, 0, 0], ["Rh", "2i", 0.0903, 0.5461, 0.1795], ["Rh", "2i", 0.182, 0.0919, 0.3604], ["Rh", "2i", 0.2701, 0.6332, 0.547], ["Rh", "2i", 0.4537, 0.7296, 0.9111], ["Pt", "2i", 0.3584, 0.1794, 0.7331]], "relaxed_in": "r²SCAN", "before_relaxation": {"source": "a calculated one from the Alexandria database", "space_group": "P-1", "cell": {"a": 4.719, "b": 4.72, "c": 7.218, "alpha": 96.2, "beta": 90.03, "gamma": 99.6}, "sites": [["V", "1a", 0, 0, 0], ["Rh", "2i", 0.0907, 0.5453, 0.1798], ["Rh", "2i", 0.1821, 0.0907, 0.36], ["Rh", "2i", 0.2702, 0.6334, 0.5466], ["Rh", "2i", 0.453, 0.7299, 0.9105], ["Pt", "2i", 0.358, 0.1796, 0.7335]]}}, "values": {"formation_energy_eV_per_atom": -0.16, "energy_above_hull_meV_per_atom": 45, "cohesive_energy_eV_per_atom": 5.57, "band_gap_eV": 0.0, "states_at_fermi_level_per_eV_per_atom": 1.25, "unenhanced_sommerfeld_coefficient_mJ_per_K2_per_mol_of_atoms": 2.94, "density_g_per_cm3": 13.72, "volume_Å3_per_atom": 13.91, "magnetic_order": "none", "formation_energy_with_spin_orbit_eV_per_atom": -0.162, "band_gap_with_spin_orbit_eV": 0.0, "states_at_fermi_level_with_spin_orbit_per_eV_per_atom": 1.25, "dimensions_of_bonding": 3, "is_polar": false, "nearest_neighbours_Å": {"V–Pt": 2.65, "Rh–Pt": 2.66, "Rh–Rh": 2.67, "V–Rh": 2.68}, "neighbours": {"V": "2 Pt at 2.65 Å and 10 Rh (2 at 2.68, 4 at 2.69 and 4 at 2.70 Å) [cuboctahedron]", "Rh1": "8 Rh at 2.67 to 2.72 Å, 2 Pt at 2.67 and 2.72 Å and 2 V at 2.69 and 2.70 Å [cuboctahedron]", "Rh2": "1 V at 2.68 Å, 3 Pt (1 at 2.68, 1 at 2.72 and 1 at 2.75 Å) and 8 Rh at 2.69 to 2.74 Å [cuboctahedron]", "Rh3": "9 Rh at 2.67 to 2.73 Å and 3 Pt (1 at 2.71, 1 at 2.72 and 1 at 2.77 Å) [cuboctahedron]", "Rh4": "3 Pt (1 at 2.66, 1 at 2.67 and 1 at 2.71 Å), 7 Rh at 2.67 to 2.71 Å and 2 V at 2.69 and 2.70 Å [cuboctahedron]", "Pt": "1 V at 2.65 Å and 11 Rh at 2.66 to 2.77 Å [cuboctahedron]"}, "shortest_distances_of_other_pairs_Å": {"Pt–Pt": 3.9}, "lowest_mixture_of_other_formulas": [{"formula": "VRh4Pt4", "space_group": "I4/mmm", "share_of_atoms": 0.409, "formation_energy_eV_per_atom": -0.308, "structure_is_from": "our own calculations"}, {"formula": "Rh", "share_of_atoms": 0.318}, {"formula": "VRh5", "space_group": "Cmmm", "share_of_atoms": 0.273, "formation_energy_eV_per_atom": -0.291, "structure_is_from": "OQMD"}], "energy_above_that_mixture_meV_per_atom": 45}, "notes_on_the_results": {"notes": ["No lower state came from starting with parallel or opposed spins."]}, "run_times": {"relaxation_and_ground_state": ["The learned potential PET-OMat, first guess at the structure, which DFT may not use (11 atoms): 7 s on 4 vCPUs (Intel Xeon).", "r²SCAN single point (11 atoms, 60 k-points, spin-polarised): 23 s on 4 vCPUs (Intel Xeon).", "r²SCAN single point, 23 runs (11 atoms): from 8 s (224 k-points, light settings) to 41 s (224 k-points, spin-polarised, light settings) on 16 vCPUs, summing to 7.8 min.", "r²SCAN relaxation (11 atoms, 240 k-points, 5 steps): 12 s on 16 vCPUs (AMD EPYC).", "r²SCAN single point with band energies (11 atoms, 324 k-points, bands at 742 k-points): 29 s on 16 vCPUs (AMD EPYC).", "r²SCAN single point with density of states (11 atoms, 120 k-points, 960-point k-mesh for the density of states): 12 s on 16 vCPUs (AMD EPYC).", "r²SCAN+SOC single point with density of states (11 atoms, 120 k-points, 960-point k-mesh for the density of states): 56 s on 16 vCPUs (AMD EPYC).", "Together these used 2.6 vCPU-hours."]}}